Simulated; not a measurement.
{"material": "A free film of tetragonal (P4₂/nmc) Hf0.5Zr0.5O2 with (100) faces, 8 layers of cations thick, at its crystal's own lattice, with 1 × (HF taken up) on each face of the cell", "series": ["A free film of tetragonal (P4₂/nmc) Hf0.5Zr0.5O2 with (100) faces, 8 layers of cations thick, at its crystal's own lattice, with both faces ended alike. What changes is the ending.", "A free film of a compound in the phase tetragonal (P4₂/nmc) with (100) faces, 8 layers of cations thick, at its crystal's own lattice, with 1 × (HF taken up) on each face of the cell. What changes is the compound.", "A free film of Hf0.5Zr0.5O2 with faces that come from the fluorite cube's {110}, 8 layers of cations thick, at its crystal's own lattice, with 1 × (HF taken up) on each face of the cell. What changes is the phase and its face.", "A free film of tetragonal (P4₂/nmc) Hf0.5Zr0.5O2 with (100) faces, 8 layers of cations thick, at its crystal's own lattice, with n × (HF taken up) on each face of the cell. What changes is the number n."], "method": "Plane-wave PAW DFT in VASP 6.6.1, with static nuclei and a 600 eV cutoff, on a neutral periodic film of Hf8Zr8O32F2H2 with 14 Å of vacuum and a dipole correction. It was cut from the crystal's r²SCAN+rVV10 structure (indexed on a cell of 3.580, 3.580 and 5.181 Å at 90.0°, 90.0° and 90.0°), with a face of 5.181 × 7.160 Å at 90.0°. Hf and Zr fill alternate planes, which cross the film. Energies are on a 2×1 k-mesh that is shifted off Γ. Levels are on a 2×2 one with Γ, which can miss a band's edge, and so are HSE06's energies, as differences from r²SCAN+rVV10's. One-shot HSE06 is HSE06's energy and levels on r²SCAN+rVV10's orbitals, without self-consistency. There is no vibrational energy, substrate or electrode. The learned potential PET-MAD, with an electrostatic term of ours, relaxed 423 arrangements of a face on 1 cut of the crystal, with the inside held, and then 48 whole films. It also relaxed 4 starts made from the forms that like films take at another thickness or strain, in a smaller cell or in a like compound, or from its own with Hf and Zr exchanged. With steps from PET-MAD, r²SCAN+rVV10 relaxed 5 structures, and this is the lowest that keeps the phase. The others ended +0.03, -0.03, +0.08 and +0.16 eV from it. No larger cell was searched, and no other phase unless this film or a like one fell into it. Every atom was free, with no symmetry. The other functionals' values are single points on that structure and on its crystal's. By our own marks, a film keeps its phase if at most a twentieth of its middle layers' bonds break, as few are new, and as vectors they lie within 0.3 Å of the crystal's on average, and keep 40% of the differences between their lengths. A bond that moves by over 1.2 Å counts as broken.", "known_errors": ["We have no measured energy for this sort of ending.", "The crystals' ionisation energies in HSE06, one-shot or self-consistent, against 9 from photoemission on oxides and GaN: 7% off on average (our mark is 10%), and 3 are too large in size; the changes between them are 71% off (mark 50%), and 24 of 27 go the right way. This missed our marks.", "A search with twice the effort, from another seed, found a lower form, by over 0.02 J/m², in 3 of 34 films with an ending or moved ions that keep their phase. The largest gain was 0.09 J/m², or 8% of their mean surface energy.", "The records give the forms so found, but a film with no such start may have missed as much.", "With hydrogen on the faces, the levels depend on which of several nearly tied arrangements is lowest. In 33 of our first 94 watered films with several forms, those within 0.1 eV of each other differed by over 0.5 eV in the vacuum's step, and by up to 1.9 eV, or 30% of an ionisation energy.", "In PBEsol, Quantum ESPRESSO's energies for each area differ from VASP's by 1.1% on average, in 82 of our bare films.", "On average over the 306 of our bare Hf0.5Zr0.5O2 films that had both, one-shot HSE06 differs from self-consistent HSE06 by 0.2% in the energy for each area, +0.05 eV (+0.6%) in the ionisation energy and +0.13 eV (+2.4%) in the gap."], "doubts": ["Some of these results are doubtful; see the notes after them."], "thickness_at_the_crystal's_density_nm": 1.43, "r²SCAN+rVV10_phase": "Of the 96 bonds that its middle has as cut, it has broken 2, and it has made 0 new. As vectors they lie 0.19 Å from the crystal's, and have 94% of the differences between their lengths. The coordination there is 6.6. So it keeps its phase. It is only metastable, as another film that was found lies 0.03 eV a cell (2 meV per cation) lower in r²SCAN+rVV10, at the same lattice. Of the 96 bonds that that one's middle has as cut, it has broken 6, and it has made 0 new. As vectors they lie 0.42 Å from the crystal's, and have 37% of the differences between their lengths. The coordination there is 6.5. So it has left its phase, as it was cut. Of the compound's crystals that we calculated, each turned and strained to fit, the nearest to its middle is tetragonal (P4₂/nmc), with the atoms a root-mean-square 0.27 Å off, and the next is polar orthorhombic (Pca2₁), at 0.49 Å. That is no close fit.", "energies": {"about": "The film's energy over that of its crystal and the gases, for the area of its two faces, so it's their mean. The cell takes up 2 HF, as free molecules at 0 K.", "surface_energy_J_per_m2": {"r²SCAN+rVV10": 0.641, "r²SCAN": 0.432, "PBEsol": 0.408, "LDA": 0.509, "one-shot HSE06": 0.365, "HSE06": 0.36, "spread_as_percent_of_the_main_value": 44}, "the_compound's_usual_phase": "monoclinic (P2₁/c)", "the_film's_energy_over_that_phase's_crystal_and_the_gases_meV_per_cation": {"r²SCAN+rVV10": 280.1, "r²SCAN": 238.6, "PBEsol": 224.7, "LDA": 231.8, "one-shot HSE06": 231.1, "HSE06": 228.5}, "its_own_crystal's_part_of_that_meV_per_cation": {"r²SCAN+rVV10": 94.5, "r²SCAN": 113.7, "PBEsol": 106.7, "LDA": 84.5, "one-shot HSE06": 125.5, "HSE06": 124.3}, "coverage": "2.70 × (HF taken up) per nm²", "energy_of_the_change_from_the_bare_film_eV": {"for": "each (HF taken up)", "r²SCAN+rVV10": -2.917, "r²SCAN": -2.811, "PBEsol": -2.643, "LDA": -3.062, "one-shot HSE06": -2.729, "HSE06": -2.739, "methods_agree_on_the_sign": "yes"}}, "r²SCAN+rVV10_stress": {"about": "The film's stress beyond its crystal's, as the mean of its two faces. It's positive where a face would shrink, and x is along the cell's first axis.", "surface_stress_N_per_m": {"xx": -1.23, "yy": 2.28, "xy": 0.67}}, "levels_eV": {"the_top's_vacuum_over_the_bottom's": {"r²SCAN+rVV10": 0.0, "r²SCAN": 0.0, "PBEsol": 0.0, "LDA": 0.0, "HSE06": 0.0}, "about_the_edges": "Against the vacuum beside each face. The film's own edges are its last filled and first empty levels, wherever in the film they lie. The crystal's edges are those of the bulk, placed by the mean potential at the middle layers' cations, so they leave out surface states and confinement.", "the_film's_own_edges": {"r²SCAN+rVV10": {"top": {"ionisation_energy": 7.54, "electron_affinity": 2.92}, "bottom": {"ionisation_energy": 7.55, "electron_affinity": 2.93}, "gap": 4.62}, "one-shot HSE06": {"top": {"ionisation_energy": 8.29, "electron_affinity": 2.44}, "bottom": {"ionisation_energy": 8.29, "electron_affinity": 2.44}, "gap": 5.85}, "HSE06": {"top": {"ionisation_energy": 8.3, "electron_affinity": 2.54}, "bottom": {"ionisation_energy": 8.3, "electron_affinity": 2.55}, "gap": 5.76}}, "the_crystal's_edges": {"r²SCAN+rVV10": {"top": {"ionisation_energy": 7.64, "electron_affinity": 2.83}, "bottom": {"ionisation_energy": 7.64, "electron_affinity": 2.83}, "gap": 4.81}, "one-shot HSE06": {"top": {"ionisation_energy": 8.34, "electron_affinity": 2.33}, "bottom": {"ionisation_energy": 8.34, "electron_affinity": 2.33}, "gap": 6.01}, "HSE06": {"top": {"ionisation_energy": 8.35, "electron_affinity": 2.43}, "bottom": {"ionisation_energy": 8.36, "electron_affinity": 2.44}, "gap": 5.92}}, "change_in_the_crystal's_ionisation_energy_from_the_bare_film_as_the_faces'_mean": {"r²SCAN+rVV10": 0.41, "one-shot HSE06": 0.41, "HSE06": 0.45, "methods_agree_on_the_sign": "yes"}}, "r²SCAN+rVV10_structure": {"about": "Coordinations are Hoppe's effective ones, with their weighted bond lengths. An anion's charge is Bader's, with its hydrogens'. A face's anions are those down to 1.2 Å under its outer layer of cations.", "space_group_within_0.05_A": "P-1", "its_cut_leaves_two_like_faces": true, "the_crystal": {"coordination": 6.7, "bond_A": 2.15, "bader_charge_e": 2.68, "anions": ["8 O on 4 cations at 2.22 Å, -1.34 e"]}, "layers_of_cations_from_the_top": {"coordination": [5.8, 7.0, 6.5, 6.7, 6.7, 6.5, 7.0, 5.8], "bond_A": [2.081, 2.163, 2.144, 2.152, 2.152, 2.144, 2.163, 2.081], "bader_charge_e": [2.65, 2.68, 2.67, 2.68, 2.68, 2.67, 2.68, 2.65]}, "spacings_between_them_A": [1.457, 2.035, 1.649, 1.923, 1.649, 2.035, 1.456], "their_changes_from_the_crystal's_percent": [-18.6, 13.7, -7.9, 7.4, -7.9, 13.7, -18.6], "each_face's_anions_and_any_foreign_ones_inside": {"top": ["1 F on 1 cation at 1.94 Å, -0.72 e", "3 O on 3 cations at 2.10 Å, -1.30 e", "1 OH on 2 cations at 2.23 Å, -0.70 e"], "bottom": ["1 F on 1 cation at 1.94 Å, -0.72 e", "3 O on 3 cations at 2.10 Å, -1.30 e", "1 OH on 2 cations at 2.23 Å, -0.70 e"]}, "cell_A": [[5.181, 0.0, 0.0], [0.0, 7.16, 0.0], [0.0, 0.0, 30.1]], "fractional_positions": {"F": "0.9852 0.7897 0.7667; 0.5122 0.9620 0.2333", "H": "0.6722 0.0278 0.7417; 0.8253 0.7241 0.2584", "O": "0.7295 0.0771 0.7136; 0.3036 0.4910 0.7125; 0.8231 0.4931 0.7079; 0.2381 0.9953 0.7025; 0.8228 0.7737 0.6546; 0.3301 0.7309 0.6480; 0.3357 0.2661 0.6468; 0.8316 0.2464 0.6456; 0.2249 0.0012 0.5933; 0.7001 0.5197 0.5926; 0.7223 0.9946 0.5884; 0.1899 0.4973 0.5822; 0.3013 0.7596 0.5316; 0.7988 0.2562 0.5302; 0.8001 0.7470 0.5289; 0.3019 0.2413 0.5287; 0.1961 0.5103 0.4713; 0.6979 0.0046 0.4711; 0.6991 0.4955 0.4698; 0.1968 0.9920 0.4684; 0.3082 0.2544 0.4179; 0.7757 0.7571 0.4117; 0.7980 0.2320 0.4075; 0.2731 0.7505 0.4067; 0.6662 0.5053 0.3544; 0.1621 0.4856 0.3532; 0.1676 0.0208 0.3520; 0.6750 0.9780 0.3454; 0.2598 0.7564 0.2975; 0.6746 0.2586 0.2921; 0.1941 0.2608 0.2875; 0.7683 0.6745 0.2864", "Hf": "0.0762 0.7239 0.7063; 0.5688 0.5005 0.6577; 0.0201 0.2445 0.5851; 0.5108 0.9994 0.5310; 0.9872 0.7522 0.4690; 0.4778 0.5071 0.4150; 0.9289 0.2512 0.3423; 0.4215 0.0279 0.2937", "Zr": "0.0676 0.2569 0.6992; 0.5249 0.9978 0.6510; 0.0111 0.7501 0.5884; 0.5011 0.5028 0.5329; 0.9970 0.2488 0.4671; 0.4870 0.0015 0.4116; 0.9729 0.7540 0.3490; 0.4301 0.4948 0.3008"}}, "notes_on_the_results": {"doubts": ["The bare film that its change counts from is only metastable, 0.30 J/m² over one that has left the phase, in r²SCAN+rVV10.", "No barrier towards the lower film was calculated, so this one may only rest on a shoulder on the way there."]}, "run_times": ["a crystal's r²SCAN+rVV10 relaxation in VASP, with steps from PET-MAD, 6 runs (12 to 24 atoms): 246 to 776 s each on 16 vCPUs (AMD EPYC, Intel Xeon).", "a search of the faces with the learned potential PET-MAD, 5 runs (48 to 52 atoms): 186 to 532 s each on 16 vCPUs (AMD EPYC, Intel Xeon).", "a film's r²SCAN+rVV10 relaxation in VASP, with steps from PET-MAD, 11 runs (48 to 52 atoms): 523 to 2,118 s each on 16 vCPUs (AMD EPYC, Intel Xeon).", "relaxations with the learned potential PET-MAD, 5 runs (48 to 52 atoms): 57 to 115 s each on 8 vCPUs (AMD EPYC, Intel Xeon).", "a film's single points in VASP, in r²SCAN+rVV10, r²SCAN, PBEsol and the LDA, with Bader's charges by critic2, 2 runs (48 to 52 atoms): 648 to 768 s each on 16 vCPUs (AMD EPYC).", "a film's one-shot HSE06 single point in VASP, after one in r²SCAN+rVV10, 2 runs (48 to 52 atoms): 612 to 760 s each on 16 vCPUs (AMD EPYC).", "a film's HSE06 single point in VASP, after one in r²SCAN+rVV10, 2 runs (48 to 52 atoms): 4,348 to 4,813 s each on 32 vCPUs (AMD EPYC).", "a crystal's single points in VASP, in r²SCAN+rVV10, r²SCAN, PBEsol and the LDA, with Bader's charges by critic2 (12 atoms): 167 s on 8 vCPUs (AMD EPYC).", "a crystal's one-shot HSE06 single point in VASP, after one in r²SCAN+rVV10, 3 runs (12 atoms): 121 to 210 s each on 8 vCPUs (AMD EPYC, Intel Xeon).", "a crystal's HSE06 single point in VASP, after one in r²SCAN+rVV10, 3 runs (12 atoms): 929 to 1,375 s each on 32 vCPUs (AMD EPYC).", "a crystal's single points in VASP, in r²SCAN+rVV10, r²SCAN, PBEsol and the LDA, with Bader's charges by critic2, 2 runs (12 atoms): 173 to 322 s each on 16 vCPUs (AMD EPYC).", "a molecule's r²SCAN+rVV10 relaxation in VASP, and its single points in the other functionals (2 atoms): 496 s on 16 vCPUs (AMD EPYC)."]}